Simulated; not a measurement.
{"formula": "In2Te3", "space_group": "C2/m", "property": "band gap", "method": {"name": "HSE06, without phonons or spin–orbit coupling, but for the values that name the coupling", "program": "dft", "known_error": "In our tests on 150 semiconductors to which it gave 1 to 4 eV, HSE06 missed the measured gap by 0.3 eV on average, and was up to about 1 eV too narrow in ionic ones."}, "notes": ["HSE06's band edges were sought on its k-mesh, at points where the ground state's bands lie at or near their edges, and where its own levels pointed to a narrower gap. So a place that symmetry doesn't fix is usually taken from those bands, and is only rough.", "The change that spin–orbit coupling makes to the gap is from HSE06 made self-consistent with it.", "In our tests on 16 gaps under 4 eV, HSE06 with the coupling was 0.2 eV narrower than measured on average, and it can be 1 eV narrower in an ionic crystal.", "Coordinates of k are in the reciprocal axes of the conventional cell."], "caution": "The crystal's structure or ground state is in some doubt; see the notes after the results.", "structure": {"cell": {"a": 15.112, "b": 4.231, "c": 11.282, "beta": 98.32}, "sites": [["In", "4i", 0.1606, 0, 0.4167], ["In", "4i", 0.3292, 0, 0.9351], ["Te", "4i", 0.1372, 0, 0.8976], ["Te", "4i", 0.3464, 0, 0.3999], ["Te", "4i", 0.4236, 0, 0.745]], "relaxed_in": "r²SCAN+rVV10", "starting_structure": "a calculated one from the Open Quantum Materials Database"}, "values": {"band_gap_eV": 1.27, "gap_type": "indirect", "valence_top_at": "near k = (0, 0.13, 0)", "conduction_bottom_at": "near k = (0.14, 0, 0.02)", "least_direct_gap_eV": 1.36, "least_direct_gap_at": "near k = (0.14, 0, 0.02)", "band_gap_with_spin_orbit_eV": 1.16, "least_direct_gap_with_spin_orbit_eV": 1.3}, "measured": ["Measured on In2Te3 (F-43m): band gap 1.0 eV (298 K).", "Measured on In2Te3 (α, F-43m): band gap 1.1 eV (298 K).", "Measured on In2Te3 (F-43m): smallest direct gap 1.14 eV (298 K)."], "ground_state": {"method": "r²SCAN+rVV10", "program": "dft", "energy_above_hull_meV_per_atom": 49, "band_gap_eV": 0.96, "band_gap_with_spin_orbit_eV": 0.86, "magnetic_order": "none"}, "notes_on_the_results": {"notes": ["At their nearest, the two edges' k-points lie 0.20 Å⁻¹ apart.", "The remaining notes are on the crystal's structure and ground state.", "The crystal lies 49 meV per atom above another structure of this formula, one from our own calculations in space group Cc."]}, "run_times": {"this_property": ["HSE06 single point with band energies (10 atoms, 60 k-points, bands at 8 k-points): 28 s on 32 vCPUs (AMD EPYC).", "HSE06 single point with band energies (10 atoms, 15 k-points, bands at 3 k-points): 18 s on 16 vCPUs (AMD EPYC).", "HSE06+SOC single point with band energies (10 atoms, 15 k-points, bands at 3 k-points): 67 s on 32 vCPUs (AMD EPYC).", "Together these used 55 vCPU-minutes."]}}